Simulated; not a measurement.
{"formula": "SrPuF5", "space_group": "C2/c", "property": "relaxed structure and formation energy", "method": {"name": "r²SCAN", "program": "dft", "known_error": "On compounds of Pa to Cm in our tests, with or without rVV10, it missed over 50 measured formation enthalpies by 0.07 to 0.08 eV per atom and 147 volumes by 2.2% on average."}, "notes": ["A learned potential took the relaxation's first steps, and DFT finished it. No distortion of lower symmetry was looked for, except any that an order of spins or orbitals brings, so the crystal may be unstable against one.", "The values with spin–orbit coupling rest on a further run, with no atom moved and the spins started along c. All the others leave it out. With Pa to Cm we haven't tested the coupling's effect on the formation energy against measurement, and it can differ much between functionals and between programs.", "The hull is built from a list of measured and predicted phases of these elements, in the same method. Most of those were relaxed by a learned potential and then loosely by DFT, which in a few left the potential's cell as it was.", "In our tests the cohesive energies of Th to Cm missed by up to 1 eV per atom.", "The density takes Pu's mass number as 244.", "A label such as F1 counts that element's sites, in the structure's order.", "Our list of phases has no other structure of this formula, so none was compared.", "A partly filled 5f shell has several states in r²SCAN, and a calculation can end in one that is up to 0.1 eV per atom above the lowest, with another gap and another ranking of the magnetic orders.", "The moments on plutonium are the spins alone, without the orbital moment, which opposes the spin and is usually as large or larger. The real moments on plutonium, and their order, may be quite different, or they may vanish. With five 5f electrons plutonium's real moment is about 1 μB at most, and with six it is zero, so a larger spin here doesn't mean a larger real moment.", "Plutonium has no stable isotope, so this crystal is radioactive.", "r²SCAN can choose the wrong magnetic order, or give one to a crystal that really has none."], "structure": {"cell": {"a": 4.361, "b": 16.128, "c": 5.84, "beta": 92.18}, "sites": [["Sr", "4e", 0, 0.1807, 0.25], ["Pu", "4e", 0, 0.423, 0.25], ["F", "4e", 0, 0.8672, 0.25], ["F", "8f", 0.0101, 0.3074, 0.9957], ["F", "8f", 0.2428, 0.4566, 0.609]], "relaxed_in": "r²SCAN", "before_relaxation": {"source": "a calculated one, made by putting other elements into a structure from the Materials Project or the Crystallography Open Database and relaxing it with the learned potential PET-OMat", "space_group": "C2/c", "cell": {"a": 4.4, "b": 16.35, "c": 5.952, "beta": 93.48}, "sites": [["Sr", "4e", 0, 0.1814, 0.25], ["Pu", "4e", 0, 0.4248, 0.25], ["F", "4e", 0, 0.873, 0.25], ["F", "8f", 0.0069, 0.3075, 0.9988], ["F", "8f", 0.2357, 0.4559, 0.6091]]}}, "values": {"formation_energy_eV_per_atom": -4.153, "energy_above_hull_meV_per_atom": 61, "cohesive_energy_eV_per_atom": 5.5, "band_gap_eV": 0.64, "gap_is_direct": true, "least_direct_gap_eV": 0.64, "density_g_per_cm3": 6.91, "volume_Å3_per_atom": 14.66, "magnetic_order": "antiferromagnetic", "kind_of_order_is_decided_in_this_method": true, "net_moment_μB_per_formula_unit": 0.0, "formation_energy_with_spin_orbit_eV_per_atom": -4.138, "band_gap_with_spin_orbit_eV": 0.61, "dimensions_of_bonding": 3, "is_polar": false, "nearest_neighbours_Å": {"Pu–F": 2.36, "Sr–F": 2.53}, "neighbours": {"Sr": "10 F (8 at 2.53 to 2.63 and 2 at 3.02 Å)", "Pu": "8 F (2 at 2.36, 2 at 2.37 and 4 at 2.38 Å) [PuF₈ square antiprism]", "F1": "2 Pu at 2.36 Å (135° apart) and 2 Sr at 3.02 Å", "F2": "1 Pu at 2.38 Å and 3 Sr (1 at 2.53, 1 at 2.61 and 1 at 2.63 Å)", "F3": "2 Pu at 2.37 and 2.38 Å and 1 Sr at 2.60 Å"}, "shortest_distances_of_other_pairs_Å": {"Pu–Pu": 3.83, "Sr–Pu": 3.91}, "lowest_mixture_of_other_formulas": [{"formula": "PuF3", "space_group": "P6_3cm", "share_of_atoms": 0.571, "formation_energy_eV_per_atom": -4.194, "structure_is_by_analogy": true}, {"formula": "SrF2", "space_group": "Fm-3m", "share_of_atoms": 0.429, "formation_energy_eV_per_atom": -4.24, "structure_is_from": "the Materials Project"}], "energy_above_that_mixture_meV_per_atom": 61}, "notes_on_the_results": {"notes": ["Through its 10 F, Sr shares faces with 2 Pu, edges with 6 Sr and 3 Pu, and corners with 2 Sr and 2 Pu. Through its 8 F, Pu shares faces with 2 Sr, edges with 3 Sr and 2 Pu, and corners with 2 Sr and 2 Pu.", "The formation energy is relative to fcc Sr (ferromagnetic in r²SCAN, unlike the real metal; the moments lower that metal by about 8 meV per Sr atom), distorted δ-Pu (not its usual form, antiferromagnetic in r²SCAN, unlike the real metal) and F₂ molecules.", "Against the structure on which the magnetic orders were first compared, the lowest one's relaxation shifts atoms by up to 0.07 Å.", "The band gap is direct, at the zone-boundary point k = (0, 1, 0.5). The conduction bands are as low at the zone-boundary point k = (0, 1, 0), to within 0.01 eV. r²SCAN puts the filled 5f levels of plutonium too high and the empty ones too low, so the real gap may be much wider than r²SCAN's, as it was by 1.5 to 2 eV in our tests of three dioxides. Here k is in the reciprocal axes of the conventional cell.", "Spin–orbit coupling changes the gap by at most a third, and on average narrows the direct gaps by under a third of the least one, so the bands are taken not to be inverted by it."]}, "run_times": {"relaxation_and_ground_state": ["The learned potential PET-OMat, first guess at the structure, which DFT may not use (14 atoms): 17 s on 4 vCPUs (Intel Xeon).", "r²SCAN single point (14 atoms, 48 k-points, spin-polarised): 70 s on 4 vCPUs (Intel Xeon).", "r²SCAN single point, 15 runs (spin-polarised): from 18 s (14 atoms, 108 k-points, light settings) to 3.1 min (14 atoms, 216 k-points) on 16 vCPUs (Intel Xeon), summing to 16 min.", "r²SCAN relaxation, 2 runs (14 atoms, 108 k-points, spin-polarised, 7 steps): 3.2 to 5.1 min each on 16 vCPUs (Intel Xeon).", "r²SCAN single point with band energies, 2 runs (14 atoms, 216 k-points, spin-polarised): 3.2 min (bands at 21 k-points) and 3.5 min (bands at 198 k-points) on 16 vCPUs (Intel Xeon).", "r²SCAN single point with band energies (14 atoms, 60 k-points, bands at 9 k-points, spin-polarised): 6.0 min on 4 vCPUs (Intel Xeon).", "r²SCAN+SOC single point with band energies, 2 runs (14 atoms, 60 k-points): 6.5 min (with a search for the band edges over many further k-points) and 8.6 min (bands at 9 k-points) on 16 vCPUs.", "Together these used 13 vCPU-hours."]}}